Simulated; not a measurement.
{"formula": "C7H6O4N3S2Cl", "space_group": "P1", "property": "relaxed structure and formation energy", "method": {"name": "r²SCAN+rVV10", "program": "dft", "known_error": "On molecular and organic crystals with hydrogen in our tests, none with a Hubbard U, it put 14 formation energies 0.1 eV per atom below their measured enthalpies, and made volumes 5% too small, on average. Its competing phases and elements may have used any of our builds. Put on one zero, their energies agreed within 0.13 meV per atom in nine of ten, but about one magnetic run in fifty ended in another state."}, "notes": ["A learned potential took the relaxation's first steps, and DFT finished it. No distortion of lower symmetry was looked for, except any that an order of spins or orbitals brings, so the crystal may be unstable against one.", "The hull is built from a list of measured and predicted phases of these elements, in the same method. Most of those were relaxed by a learned potential and then loosely by DFT, which in a few left the potential's cell as it was.", "The formation energy leaves out zero-point energy, which matters with so much hydrogen, and in our tests those of compounds rich in N–H bonds lay 0.06 to 0.19 eV per atom below their measured enthalpies.", "The cohesive energy is relative to free atoms, and not to free molecules.", "An organic compound can lie far above the hull and still keep, since its bonds change only over high barriers.", "A label such as C1 counts that element's sites, in the structure's order.", "The formation energy is relative to graphite, H₂ molecules, O₂ molecules, N₂ molecules, orthorhombic S₈ and Cl₂ molecules.", "Our list of phases has no other structure of this formula, so none was compared.", "In a crystal of molecules, the gap in r²SCAN+rVV10 was typically 35 to 45% narrower than by G₀W₀ in our tests."], "values": {"formation_energy_eV_per_atom": -0.33, "energy_above_hull_meV_per_atom": 282, "cohesive_energy_eV_per_atom": 4.73, "band_gap_eV": 3.68, "gap_is_direct": false, "least_direct_gap_eV": 3.71, "density_g_per_cm3": 1.93, "volume_Å3_per_atom": 11.08, "magnetic_order": "none", "dimensions_of_bonding": 0, "is_polar": true, "nearest_neighbours_Å": {"H–N": 1.02, "C–H": 1.08, "C–N": 1.3, "C–C": 1.38, "O–S": 1.44, "C–Cl": 1.72}, "neighbours": {"C1": "2 C at 1.38 and 1.40 Å (121° apart) and 1 Cl at 1.72 Å", "C2 and C5": "1 H at 1.08 Å and 2 C at 1.38 to 1.39 Å (C–C–C 120°)", "C3 and C6": "2 C at 1.39 to 1.40 Å (119 to 121° apart) and 1 S at 1.74 to 1.77 Å", "C4": "1 N at 1.38 Å and 2 C at 1.39 and 1.40 Å", "C7": "1 H at 1.09 Å and 2 N at 1.30 and 1.34 Å (N–C–N 127°)", "H1": "1 N at 1.02 Å, facing 1 N at 2.12 Å (N–H···N 155°)", "H2": "1 N at 1.02 Å, facing 1 N at 2.37 Å (N–H···N 141°)", "H3": "1 N at 1.02 Å, facing 1 O at 2.10 Å (N–H···O 145°)", "H4, H5 and H6": "1 C at 1.08 to 1.09 Å", "O1, O2, O3 and O4": "1 S at 1.44 Å", "N1": "2 H at 1.02 Å (114° apart) and 1 S at 1.62 Å", "N2": "1 H at 1.02 Å and 2 C at 1.34 and 1.38 Å (C–N–C 124°)", "N3": "1 C at 1.30 Å and 1 S at 1.62 Å (C–N–S 122°)", "S1 and S2": "2 O at 1.44 Å (116 to 119° apart), 1 N at 1.62 Å and 1 C at 1.74 to 1.77 Å", "Cl": "1 C at 1.72 Å"}, "lowest_mixture_of_other_formulas": [{"formula": "C3H3O3N3", "space_group": "C2/c", "share_of_atoms": 0.348, "formation_energy_eV_per_atom": -0.711, "structure_is_from": "the Materials Project"}, {"formula": "NH4Cl", "space_group": "P-43m", "share_of_atoms": 0.261, "formation_energy_eV_per_atom": -0.706, "structure_is_from": "the Materials Project"}, {"formula": "C", "share_of_atoms": 0.174}, {"formula": "CO2", "space_group": "Pa-3", "share_of_atoms": 0.13, "formation_energy_eV_per_atom": -1.384, "structure_is_from": "the Materials Project"}, {"formula": "S", "share_of_atoms": 0.087}], "energy_above_that_mixture_meV_per_atom": 282}, "measured": ["Measured at 130 K: a = 4.850 Å, b = 6.369 Å, c = 8.911 Å, α = 74.40°, β = 83.86° and γ = 80.52° (Broder et al., Acta Crystallographica B, 2008; COD 2103078). The relaxed volume is 2.4% smaller. In the measured cell, the relaxed fractional coordinates put every atom within 0.13 Å of its measured place. One S atom's nearest N in the measured crystal lies at 1.58 Å, and in the relaxed one those two lie 1.62 Å apart. Either the calculation or the measurement may be at fault, since published coordinates are often much less sure than the cell.", "Measured: volume 11.34 Å³/atom (130 K, diffraction)."], "structure": {"cell": {"a": 4.83, "b": 6.29, "c": 8.825, "alpha": 74.73, "beta": 84.07, "gamma": 80.82}, "sites": [["C", "1a", 0, 0, 0], ["C", "1a", 0.0694, 0.141, 0.8571], ["C", "1a", 0.1489, 0.7853, 0.0483], ["C", "1a", 0.289, 0.0697, 0.7587], ["C", "1a", 0.3702, 0.7164, 0.9514], ["C", "1a", 0.4387, 0.8566, 0.807], ["C", "1a", 0.5861, 0.1653, 0.5221], ["H", "1a", 0.0386, 0.8126, 0.3957], ["H", "1a", 0.26, 0.3701, 0.5893], ["H", "1a", 0.3742, 0.6904, 0.3608], ["H", "1a", 0.4848, 0.5506, 0.9882], ["H", "1a", 0.6304, 0.3015, 0.4222], ["H", "1a", 0.9589, 0.3083, 0.8228], ["O", "1a", 0.2361, 0.3855, 0.2257], ["O", "1a", 0.5713, 0.6163, 0.6038], ["O", "1a", 0.7652, 0.6024, 0.249], ["O", "1a", 0.9442, 0.6606, 0.7551], ["N", "1a", 0.1648, 0.6782, 0.3699], ["N", "1a", 0.3603, 0.211, 0.6164], ["N", "1a", 0.7545, 0.9785, 0.5402], ["S", "1a", 0.066, 0.5938, 0.2279], ["S", "1a", 0.6905, 0.7585, 0.6763], ["Cl", "1a", 0.7279, 0.1025, 0.1149]], "relaxed_in": "r²SCAN+rVV10", "before_relaxation": {"source": "a measured one from the Crystallography Open Database", "space_group": "P1", "cell": {"a": 4.85, "b": 6.369, "c": 8.911, "alpha": 74.4, "beta": 83.86, "gamma": 80.52}, "sites": [["C", "1a", 0, 0, 0], ["C", "1a", 0.0653, 0.1394, 0.8604], ["C", "1a", 0.1421, 0.7827, 0.049], ["C", "1a", 0.2861, 0.0703, 0.757], ["C", "1a", 0.358, 0.7143, 0.9481], ["C", "1a", 0.4347, 0.8541, 0.8049], ["C", "1a", 0.5889, 0.1706, 0.5227], ["H", "1a", 0.0376, 0.8073, 0.3962], ["H", "1a", 0.2757, 0.3741, 0.5963], ["H", "1a", 0.3696, 0.6804, 0.3512], ["H", "1a", 0.4716, 0.5548, 0.9926], ["H", "1a", 0.6376, 0.2974, 0.4212], ["H", "1a", 0.9653, 0.3073, 0.8257], ["O", "1a", 0.235, 0.3952, 0.2176], ["O", "1a", 0.5537, 0.6303, 0.5995], ["O", "1a", 0.7662, 0.6051, 0.2485], ["O", "1a", 0.9309, 0.6605, 0.7527], ["N", "1a", 0.1634, 0.6811, 0.3614], ["N", "1a", 0.3625, 0.217, 0.6216], ["N", "1a", 0.7484, 0.9787, 0.539], ["S", "1a", 0.0669, 0.5991, 0.2261], ["S", "1a", 0.681, 0.7611, 0.6723], ["Cl", "1a", 0.7331, 0.1022, 0.1131]]}}, "notes_on_the_results": {"notes": ["The strongest bonds, judged by their lengths, form separate C₇H₆O₄N₃S₂Cl groups, and the shortest contact between those is H–O at 2.10 Å. Between atoms other than H it is O–N at 2.86 Å.", "No moments survive from a start with parallel spins.", "The band gap is indirect, from the zone-boundary point k = (0, 0.5, 0) to the zone-boundary point k = (0.5, 0, 0.5). The least direct gap lies at the zone-boundary point k = (0.5, 0.5, 0). Here k is in the reciprocal axes of the conventional cell."]}, "run_times": {"relaxation_and_ground_state": ["The learned potential PET-MAD, first guess at the structure, which DFT may not use (23 atoms): 26 s on 4 vCPUs (AMD EPYC).", "r²SCAN+rVV10 single point (23 atoms, 45 k-points, spin-polarised): 10 s on 16 vCPUs (AMD EPYC).", "r²SCAN+rVV10 relaxation, 2 runs (23 atoms): 19 s (160 k-points, 2 steps) and 24 s (45 k-points, 11 steps) on 16 vCPUs (AMD EPYC).", "r²SCAN+rVV10 single point with band energies, 3 runs (23 atoms, 48 k-points): from 9 s (bands at 15 k-points) to 17 s (bands at 154 k-points) on 16 vCPUs (AMD EPYC), summing to 38 s.", "Together these used 26 vCPU-minutes."]}}